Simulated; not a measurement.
{"formula": "C12H16N2O12", "space_group": "P-1", "property": "spin–orbit splittings at the band edges", "method": {"name": "r²SCAN with spin–orbit coupling", "program": "dft", "known_error": "In our tests on 11 semiconductors with no atom heavier than tellurium, r²SCAN's split-off energies were typically 5% under the measured ones (in Carrier and Wei, arXiv:cond-mat/0403409), while its gaps are usually too narrow, and its spin splittings have had only one test against measurement (Sakano et al., arXiv:1205.3005)."}, "notes": ["The bands, and so the gap, were made self-consistent with spin–orbit coupling, with no atom moved.", "The crystal has an inversion, which with time reversal keeps every level twofold, so no band's spins are split.", "Coordinates of k are in the reciprocal axes of the conventional cell.", "The remaining notes are on the crystal's structure and ground state.", "In a crystal of molecules, the gap in r²SCAN+rVV10 was typically 35 to 45% narrower than by G₀W₀ in our tests."], "structure": {"cell": {"a": 4.828, "b": 5.324, "c": 14.305, "alpha": 82.53, "beta": 81.22, "gamma": 87.04}, "sites": [["C", "2i", 0.0686, 0.1248, 0.2145], ["C", "2i", 0.0579, 0.2974, 0.3652], ["C", "2i", 0.2369, 0.3993, 0.4288], ["C", "2i", 0.2581, 0.2113, 0.2785], ["C", "2i", 0.3807, 0.7801, 0.0373], ["C", "2i", 0.4149, 0.121, 0.921], ["H", "2i", 0.0483, 0.8696, 0.5958], ["H", "2i", 0.0653, 0.3599, 0.6884], ["H", "2i", 0.0857, 0.8023, 0.9036], ["H", "2i", 0.2833, 0.6039, 0.0686], ["H", "2i", 0.3819, 0.0448, 0.3042], ["H", "2i", 0.3452, 0.2155, 0.8567], ["H", "2i", 0.4187, 0.5767, 0.7339], ["H", "2i", 0.5103, 0.2849, 0.5119], ["O", "2i", 0.0624, 0.2663, 0.1332], ["O", "2i", 0.075, 0.0614, 0.7587], ["O", "2i", 0.1474, 0.5241, 0.6627], ["O", "2i", 0.2559, 0.6272, 0.4316], ["O", "2i", 0.3731, 0.2184, 0.4749], ["O", "2i", 0.4277, 0.4077, 0.23], ["N", "2i", 0.2977, 0.9022, 0.9583]], "relaxed_in": "r²SCAN+rVV10", "starting_structure": "a measured one from the Crystallography Open Database"}, "values": {"r²SCAN_gap_without_the_coupling_eV": 3.16, "r²SCAN_gap_with_the_coupling_eV": 3.16, "valence_top_at": "near k = (0.15, 0.08, 0.58)", "conduction_bottom_at": "zone-boundary point k = (0.5, 0, 0.5)", "valence_spin_splitting_meV": 0, "valence_spin_splitting_coefficient_α_eV_Å": 0, "conduction_spin_splitting_meV": 0, "conduction_spin_splitting_coefficient_α_eV_Å": 0}, "ground_state": {"method": "r²SCAN+rVV10", "program": "dft", "energy_above_hull_meV_per_atom": 190, "magnetic_order": "none"}, "notes_on_the_results": {"notes": ["Without the coupling, neither edge is a threefold level that lies clear of the other bands, so no split-off energy is given.", "The remaining notes are on the crystal's structure and ground state.", "Its volume ends 7% smaller than in the measured structure from which it began. The calculation leaves out thermal and zero-point expansion."]}, "run_times": {"this_property": ["r²SCAN single point, 2 runs (42 atoms): 9 s (32 k-points) and 16 s (120 k-points) on 16 vCPUs (AMD EPYC).", "r²SCAN single point with band energies, 2 runs (42 atoms, 32 k-points): 12 s (bands at 75 k-points) and 16 s (bands at 107 k-points) on 16 vCPUs (AMD EPYC).", "r²SCAN+SOC single point with band energies (42 atoms, 32 k-points, with a search for the band edges over many further k-points): 22 s on 16 vCPUs (AMD EPYC).", "Together these used 20 vCPU-minutes."]}}